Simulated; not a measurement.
{"formula": "SrZrO3", "space_group": "Pnma", "property": "band gap under pressure", "method": {"name": "r²SCAN, from cells of slightly less and more volume with the shape and atoms relaxed, at 0 K", "program": "dft", "known_error": "In our tests of r²SCAN on nine mostly stiff crystals without moments, the gap's dE/d ln V was on average 1.0 eV from the measured one and its dE/dP 7 meV per GPa, though a soft crystal's error per GPa can be many times that."}, "notes": ["The remaining notes are on the crystal's structure and ground state.", "The gap in r²SCAN is typically 20 to 30% too narrow, by our tests."], "values": {"gap_slope_with_pressure_meV_per_GPa": 17.7, "gap_slope_with_log_volume_eV": -2.83, "least_direct_gap_slope_with_log_volume_eV": -3.22, "hydrostatic_bulk_modulus_GPa": 160}, "measured": ["The measured bulk modulus is 157 GPa (quoted by Verma, arXiv:2303.14630, 2023).", "Crystals usually soften as they warm, so a modulus that is measured at room temperature tends to lie below the true one at 0 K.", "Measured: bulk modulus 157 GPa (powder, quoted from McKnight et al. and Knight and Bull)."], "structure": {"cell": {"a": 5.84, "b": 8.209, "c": 5.793}, "sites": [["Sr", "4c", 0.0306, 0.25, 0.4933], ["Zr", "4a", 0, 0, 0], ["O", "4c", 0.4812, 0.25, 0.5745], ["O", "8d", 0.2145, 0.5393, 0.7143]], "relaxed_in": "r²SCAN", "starting_structure": "a measured one from the Crystallography Open Database"}, "ground_state": {"method": "r²SCAN", "program": "dft", "energy_above_hull_meV_per_atom": 0, "band_gap_eV": 4.28, "magnetic_order": "none"}, "notes_on_the_results": {"notes": ["With 2% less and more volume (steps of 0.02 in ln V), and the shape and atoms relaxed, the pressure changes by +3.33 and −3.06 GPa, which is a bulk modulus of 160 GPa. Each 1% of volume changes a by 0.34%, b by 0.34% and c by 0.32%.", "The r²SCAN gap changes by +54 meV when squeezed and by −59 meV when stretched, so dE/d ln V is −2.83 eV and dE/dP is 17.7 meV per GPa.", "The least direct gap changes by +63 meV when squeezed and by −66 meV when stretched, so its dE/d ln V is −3.22 eV and its dE/dP is 20.2 meV per GPa."]}, "run_times": {"this_property": ["r²SCAN relaxation in a fixed cell, 6 runs (20 atoms, 150 k-points): from 13 s (1 step) to 65 s (3 steps) on 16 vCPUs, summing to 3.8 min.", "r²SCAN single point with band energies, 3 runs (20 atoms, 36 k-points, bands at 49 k-points): 8 to 13 s each on 16 vCPUs, summing to 34 s.", "Together these used 69 vCPU-minutes."]}}